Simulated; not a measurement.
{"formula": "La4PdSn3", "space_group": "Pmm2", "property": "Mössbauer parameters", "of": {"nucleus": "119Sn"}, "method": {"name": "r²SCAN", "program": "dft", "known_error": "In our tests its isomer shifts missed 27 measured ones by 0.12 mm/s on average, and its splittings were typically a quarter off, and too large for tin(II)."}, "notes": ["The parameters are for atoms at rest. Velocities are for the γ ray of 23.87 keV. The splitting has the sign of eQVzz, for the excited level's tabulated quadrupole moment Q of −132 mb (Stone, IAEA, INDC(NDS)-0833, 2021). A site's number counts its element's sites in the structure's order.", "The hyperfine field rests on the calculated magnetic order, leaves out its orbital and dipolar parts, and isn't given as a value. At Sb in Pd₂MnSb it was 15% too large (Phys. Rev. C 13, OSTI 7362589).", "The isomer shift is against CaSnO₃ or SnO₂, from the density at the nucleus by a straight line that is fitted to the measured shifts of 27 sites. How well it ranks similar crystals hasn't been tested.", "Spin–orbit coupling is left out, which can move the gradients at and beside Sn. In our tests it moved some heavy elements' by next to nothing, and Bi's in Bi₂Se₃ by over half.", "The gradients are those of the magnetic state, whose order, uneven filling of the orbitals or slight distortion can give a site a gradient or an asymmetry that the structure's symmetry forbids."], "caution": "The crystal's structure or ground state is in some doubt; see the notes after the results.", "structure": {"cell": {"a": 4.563, "b": 4.6, "c": 11.78}, "sites": [["La", "1a", 0, 0, 0], ["La", "1b", 0, 0.5, 0.4718], ["La", "1c", 0.5, 0, 0.7065], ["La", "1d", 0.5, 0.5, 0.2139], ["Pd", "1a", 0, 0, 0.2681], ["Sn", "1b", 0, 0.5, 0.7606], ["Sn", "1c", 0.5, 0, 0.4227], ["Sn", "1d", 0.5, 0.5, 0.9335]], "relaxed_in": "r²SCAN", "starting_structure": "a calculated one from the Alexandria database"}, "values": {"sites": {"Sn1": {"isomer_shift_mm_per_s": 1.99, "quadrupole_splitting_mm_per_s": 1.34, "Vzz_1e21_V_per_m2": -16.1, "asymmetry": 0.18, "Vzz_axis": "along b", "contact_hyperfine_field_T": null}, "Sn2": {"isomer_shift_mm_per_s": 1.87, "quadrupole_splitting_mm_per_s": 0.68, "Vzz_1e21_V_per_m2": -7.77, "asymmetry": 0.59, "Vzz_axis": "along b", "contact_hyperfine_field_T": null}, "Sn3": {"isomer_shift_mm_per_s": 1.95, "quadrupole_splitting_mm_per_s": 1.17, "Vzz_1e21_V_per_m2": -14.1, "asymmetry": 0.06, "Vzz_axis": "along b", "contact_hyperfine_field_T": null}}, "mean_isomer_shift_mm_per_s": 1.94}, "ground_state": {"method": "r²SCAN", "program": "dft", "energy_above_hull_meV_per_atom": 91, "magnetic_order": "ferrimagnetic", "kind_of_order_is_decided_in_this_method": false}, "notes_on_the_results": {"notes": ["At Sn1 the calculation gives a contact hyperfine field of −3.1 T, counted as positive along the crystal's net spin moment.", "At Sn2 the calculation gives a contact hyperfine field of −0.5 T, counted as positive along the crystal's net spin moment.", "At Sn3 the calculation gives a contact hyperfine field of +1.7 T, counted as positive along the crystal's net spin moment.", "By Löwdin's projections, Sn1's valence shell holds 1.39 s and 2.94 p electrons, of which the p orbital along the axis of Vzz holds 1.12 electrons, and the two across it 0.91 each on average; Sn2's valence shell holds 1.37 s and 3.17 p electrons, of which the p orbital along the axis of Vzz holds 1.08 electrons, and the two across it 1.05 each on average; Sn3's valence shell holds 1.37 s and 2.95 p electrons, of which the p orbital along the axis of Vzz holds 1.11 electrons, and the two across it 0.92 each on average. These counts move charge from anions to cations, so they compare only between sites with like neighbours, and to about 0.03 electron. In our tests such counts followed large changes of a gradient, but not always those of about 10%. In a few test crystals an s electron was worth about +3.6 mm/s of shift, and a p electron −0.4.", "The remaining notes are on the crystal's structure and ground state.", "The magnetic order is undecided, since the lowest states are too close to rank with confidence. DFT often gives a metal weak moments that the real one lacks, so this one's may not be real."]}, "run_times": {"this_property": ["r²SCAN single point with electric field gradients, 2 runs (8 atoms, spin-polarised): 2.3 min (792 k-points) and 2.5 min (1,560 k-points) on 16 vCPUs (AMD EPYC).", "r²SCAN single point (8 atoms, 384 k-points, spin-polarised): 78 s on 16 vCPUs (AMD EPYC).", "Together these used 98 vCPU-minutes."]}}